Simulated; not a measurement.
{"formula": "C2H12N6O6S2Zn", "space_group": "Fdd2", "property": "electric field gradients and quadrupole couplings", "method": {"name": "r²SCAN+rVV10", "program": "dft", "known_error": "In our tests on 74 crystals, 83 quadrupole couplings of various elements lay typically 10% from the measured ones, and within 25% four times in five, though small ones can be far off."}, "notes": ["The gradients are for atoms at rest. Vzz is the tensor's principal value of largest size. A coupling is the size of eQVzz/h, for the isotope's tabulated quadrupole moment Q (Stone, IAEA, INDC(NDS)-0833, 2021). A site's number counts its element's sites in the structure's order.", "Our tests had no ²H, and no ¹⁴N in a molecule. Where water or a CH₃, NH₃ or NH₄ group turns, a measured coupling is an average, and can be far smaller.", "The remaining notes are on the crystal's structure and ground state.", "The gap in r²SCAN+rVV10 is typically 20 to 30% too narrow, by our tests."], "caution": "Some of these results are doubtful; see the notes after them.", "structure": {"cell": {"a": 11.853, "b": 14.313, "c": 14.194}, "sites": [["Zn", "8a", 0, 0, 0.0019], ["C", "16b", 0.118, 0.1147, 0.5629], ["O", "16b", 0.0379, 0.0932, 0.0964], ["O", "16b", 0.0998, 0.2247, 0.0009], ["O", "16b", 0.1195, 0.2272, 0.1717], ["N", "16b", 0.0405, 0.1144, 0.6307], ["N", "16b", 0.0554, 0.2966, 0.8103], ["N", "16b", 0.1195, 0.1822, 0.4987], ["H", "16b", 0.0156, 0.3325, 0.1366], ["H", "16b", -0.0013, 0.2928, 0.7569], ["H", "16b", 0.0511, 0.0695, 0.6851], ["H", "16b", 0.0608, 0.2444, 0.858], ["H", "16b", 0.0531, 0.227, 0.4962], ["H", "16b", 0.076, 0.4277, 0.6938], ["S", "16b", 0.115, 0.4142, 0.332]], "relaxed_in": "r²SCAN+rVV10", "starting_structure": "a measured one from the Crystallography Open Database"}, "values": {"sites": {"Zn": {"Vzz_1e21_V_per_m2": -2.68, "asymmetry": 0.98, "isotope": "67Zn", "quadrupole_coupling_size_MHz": 7.92, "highest_NQR_line_MHz": 2.1}, "C": {"Vzz_1e21_V_per_m2": 2.86, "asymmetry": 0.05}, "O1": {"Vzz_1e21_V_per_m2": 12.7, "asymmetry": 0.44, "isotope": "17O", "quadrupole_coupling_size_MHz": 7.85, "highest_NQR_line_MHz": 2.27}, "O2": {"Vzz_1e21_V_per_m2": 11.7, "asymmetry": 0.15, "isotope": "17O", "quadrupole_coupling_size_MHz": 7.22, "highest_NQR_line_MHz": 2.16}, "O3": {"Vzz_1e21_V_per_m2": 12.5, "asymmetry": 0.39, "isotope": "17O", "quadrupole_coupling_size_MHz": 7.74, "highest_NQR_line_MHz": 2.26}, "N1": {"Vzz_1e21_V_per_m2": -8.24, "asymmetry": 0.34, "Vzz_axis": "at 85° to the line to its nearest atom, an H", "isotope": "14N", "quadrupole_coupling_size_MHz": 4.07, "highest_NQR_line_MHz": 3.4}, "N2": {"Vzz_1e21_V_per_m2": -8.39, "asymmetry": 0.34, "Vzz_axis": "at 88° to the line to its nearest atom, an H", "isotope": "14N", "quadrupole_coupling_size_MHz": 4.15, "highest_NQR_line_MHz": 3.46}, "N3": {"Vzz_1e21_V_per_m2": -8.03, "asymmetry": 0.37, "Vzz_axis": "at 84° to the line to its nearest atom, an H", "isotope": "14N", "quadrupole_coupling_size_MHz": 3.97, "highest_NQR_line_MHz": 3.34}, "H1": {"Vzz_1e21_V_per_m2": 3.34, "asymmetry": 0.2, "isotope": "2H", "quadrupole_coupling_size_MHz": 0.231, "highest_NQR_line_MHz": 0.185}, "H2": {"Vzz_1e21_V_per_m2": 3.2, "asymmetry": 0.21, "isotope": "2H", "quadrupole_coupling_size_MHz": 0.221, "highest_NQR_line_MHz": 0.178}, "H3": {"Vzz_1e21_V_per_m2": 3.39, "asymmetry": 0.19, "isotope": "2H", "quadrupole_coupling_size_MHz": 0.235, "highest_NQR_line_MHz": 0.187}, "H4": {"Vzz_1e21_V_per_m2": 3.54, "asymmetry": 0.18, "isotope": "2H", "quadrupole_coupling_size_MHz": 0.245, "highest_NQR_line_MHz": 0.195}, "H5": {"Vzz_1e21_V_per_m2": 3.23, "asymmetry": 0.21, "isotope": "2H", "quadrupole_coupling_size_MHz": 0.223, "highest_NQR_line_MHz": 0.179}, "H6": {"Vzz_1e21_V_per_m2": 3.32, "asymmetry": 0.2, "isotope": "2H", "quadrupole_coupling_size_MHz": 0.229, "highest_NQR_line_MHz": 0.183}, "S": {"Vzz_1e21_V_per_m2": -20.4, "asymmetry": 0.13, "isotope": "33S", "quadrupole_coupling_size_MHz": 34.3, "highest_NQR_line_MHz": 17.2}}}, "ground_state": {"method": "r²SCAN+rVV10", "program": "dft", "energy_above_hull_meV_per_atom": 83, "magnetic_order": "none"}, "notes_on_the_results": {"notes": ["By Löwdin's projections, N1's p orbital along the axis of Vzz holds 1.69 electrons, and the two across it 1.29 each on average; N2's p orbital along the axis of Vzz holds 1.69 electrons, and the two across it 1.29 each on average; N3's p orbital along the axis of Vzz holds 1.68 electrons, and the two across it 1.29 each on average. These counts move charge from anions to cations, so they compare only between sites with like neighbours, and to about 0.03 electron. In our tests such counts followed large changes of a gradient, but not always those of about 10%.", "Where the asymmetry is near 1, Vzz's sign and axis say little."]}, "run_times": {"this_property": ["r²SCAN+rVV10 single point with electric field gradients (58 atoms, 4×4×4 k-mesh): 29 s on 16 vCPUs (AMD EPYC).", "r²SCAN+rVV10 single point (58 atoms, 4×4×4 k-mesh): 87 s on 16 vCPUs (Intel Xeon).", "Together these used 31 vCPU-minutes."]}}